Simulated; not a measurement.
{"formula": "Sr2Ni5Sn4", "space_group": "C2/m", "property": "optical response and colour of a metal", "method": {"name": "r²SCAN", "program": "dft", "known_error": "In our tests on 21 metals, its reflectance near 633 nm missed the measured one by 4 percentage points in the median, but by 19 to 28 in copper, TiN and AuAl₂, and in an earlier test by 38 in VN."}, "notes": ["The spectrum is that of independent particles, without local fields or spin–orbit coupling. The free electrons' damping isn't calculated, but taken as 0.1 eV. The transitions between bands are smeared by 0.1 eV, and their lifetimes, which would smooth peaks and dips, are left out.", "A reflectance is a flat surface's at normal incidence, and the colour is that of its mirror reflection in daylight. They and ε are means over polarisations. The film is free-standing and has that mean ε, and the sunlight is AM1.5G. The sphere is far smaller than the wavelength, and a value for a range is a mean over photon energy.", "The lowest plasmon is taken as the first energy at which ε₁ rises through zero with an ε₂ under 2, or under 5 if that zero is sharp. The strongest peak of energy loss can lie far higher. Over 8 eV ε₁ often grazes zero, so the plasmon can be many eV wide, and another zero could have counted. Its energy hasn't been tested against measurement."], "caution": "The crystal's structure or ground state is in some doubt; see the notes after the results.", "structure": {"cell": {"a": 12.778, "b": 4.207, "c": 9.23, "beta": 113.45}, "sites": [["Sr", "4i", 0.311, 0, 0.3407], ["Ni", "2a", 0, 0, 0], ["Ni", "4i", 0.1424, 0, 0.8901], ["Ni", "4i", 0.4822, 0, 0.7992], ["Sn", "4i", 0.0411, 0, 0.3537], ["Sn", "4i", 0.3506, 0, 0.9434]], "relaxed_in": "r²SCAN", "starting_structure": "a guess, made by putting other elements into a known structure and scaling its cell"}, "values": {"unscreened_plasma_energy_of_free_electrons_eV": 3.35, "least_unscreened_plasma_energy_over_polarisations_eV": 2.38, "polarisation_of_plasmon_and_onset": "in the direction in which the crystal conducts best", "lowest_plasmon_eV": 13.04, "interband_onset_eV": null, "reflectance_percent": {"450 nm": 38, "550 nm": 47, "633 nm": 53, "650 nm": 54}, "permittivity_at_633_nm": {"ε1": -3.8, "ε2": 12}, "interband_ε2": {"0.5 eV": 58, "0.75 eV": 33, "1 eV": 28, "1.25 eV": 24, "1.5 eV": 19, "2 eV": 12, "3 eV": 8.3, "5 eV": 7.3}, "plasmonic_quality_−ε1/ε2_at_633_nm": 0.32, "colour_CIELAB": {"L*": 74, "a*": 3, "b*": 10, "C*": 11}, "sunlight_absorbed_by_an_opaque_piece_percent": 45, "daylight_through_a_10_nm_film_percent": 40, "width_of_hyperbolic_range_eV": 0.0, "absorption_of_a_small_sphere_in_water_um2_per_um3": {"400 to 700 nm": 24, "700 to 1350 nm": 6.8}, "mean_interband_ε2_from_800_to_2500_nm": 30}, "ground_state": {"method": "r²SCAN", "program": "dft", "energy_above_hull_meV_per_atom": 48, "magnetic_order": "none"}, "notes_on_the_results": {"notes": ["The free electrons' plasma energy is 3.35 eV (4.4 along b, 2.9 at 14° from a and 2.4 at 37° from c). The plasmon is given for light polarised in the direction in which the crystal conducts best. That polarisation's ε₁ first rises through zero at 2.77 eV, but with an ε₂ of 7.6 that is too damped to count as a plasmon. The lowest zero that is sharp, or has little loss, is the plasmon at 13.04 eV.", "For light polarised in the direction in which the crystal conducts best, the ε₂ of the transitions between bands is already over 1 at 0.3 eV, the lowest energy that is looked at, so no onset is given. A clear window, in which it stays under 1 just above the plasmon, is looked for only where the plasmon lies under 5 eV.", "At 633 nm, depending on the polarisation, the reflectance runs from 49 to 56%, a contrast of 7 points.", "The absorption of a small sphere of it in water has no strong, clear peak between 0.5 and 5 eV, but rises to 61 μm² per μm³ by 5 eV. The sphere's plasmon needs ε₁ near −3.5 and a small ε₂.", "From 3.28 eV to 4.50 eV, ε₁ is negative for one polarisation and positive for another, and that is the widest of several such stretches. But to count as hyperbolic it has to be larger in size than ε₂ in both, and no such range is 0.05 eV wide. Within that stretch it comes nearest at 3.76 eV, where ε is −1.2 + 8.2i at 11° from c and 1.4 + 9.4i at 12° from a.", "The remaining notes are on the crystal's structure and ground state.", "The crystal's relaxation moved far from the starting structure."]}, "run_times": {"this_property": ["r²SCAN single point with independent-particle optics (11 atoms, 288 k-points, 186 bands, k·p interpolation between the k-points): 1.9 min on 16 vCPUs (AMD EPYC)."]}}